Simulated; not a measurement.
{"subject": "A step of wet etching: the Si–O bond of Si(OH)₃–OSi(OH)F₂, attacked in water by H₃O⁺ (hydrolysis), with 3 further water molecules", "context": "The cluster is a free molecule that stands for one site of SiO₂, with no lattice to hold it. The etchant is met in acid baths. Clusters and etchants are crossed systematically, so this needn't be a workable etch, and one step's rate isn't a film's etch rate.", "cluster_smiles": "O[Si](F)(F)[O:2][Si:1](O)(O)O", "etchant_smiles": "[OH3+:3]", "numbered_atoms": "1 is the centre, 2 leaves it, and 3 or an atom like it attacks. Protons on N, O, S and halogens are free to move, so the names are of the starting forms.", "total_charge": 1, "method": {"search": "A learned potential (OrbMol-v2), with a correction for the solvent that we fitted to DFT, searched at random for the complexes, intermediates and saddles, with protons passing directly or by way of the other molecules. It kept only paths on which the named etchant breaks the named bond, though a water may bind the centre too, and which leave the cluster's other bonds whole. So an attack by another of the molecules, on another bond or on a capping group may be faster. Most of that search ran on a quicker network that we taught to copy the potential, which then refined the lowest. All structures are closed shells, so no path by way of radicals, or of the solid's own electrons and holes, was searched.", "structures_and_vibrations": "B3LYP-D4 in PySCF, in a C-PCM continuum of water with SMD's radii (but at least 2 Å for metals), then converged the lowest candidates, followed each saddle downhill to both its ends by relaxations in short steps, and gave the vibrations, by differences of its forces. Its basis is def2-SVP on H to F, and def2-TZVP on heavier atoms without the main groups' f functions, with diffuse functions on N, chalcogens and halogens. Every structure, vibration and energy here is from DFT or beyond. ", "energies": "Final energies are single points by PySCF, in the def2-TZVPD basis with density fitting, in SMD's continuum of water at 25 °C, with SMD18's radii for Br and I and at least 2 Å for each metal. Elements past Kr have def2's scalar-relativistic core potentials, and there is no other relativity, no spin–orbit coupling and no counterpoise correction. The second continuum is C-PCM, with 1.2 times the van der Waals radii (1.32 Å for H, and at least 2.4 Å for metals) and no surface tensions. The values in a vacuum are on the same structures. There most ions with two or more negative charges don't bind their last electrons, which only the basis holds in. CCSD(T) is a composite estimate of its basis limit in a vacuum, with ωB97M-V's solvation energy added: Hartree–Fock in quadruple zeta, MP2's correlation extrapolated from triple and quadruple zeta (both by PySCF), and Psi4's DLPNO-CCSD(T) less its local MP2 in triple zeta, with its normal cut-offs, but for a tight one on pairs and looser ones on triples. The bases are jun-cc-pV(n+d)Z for H, B to F and Al to Cl, cc-pwCVnZ for the d block, and aug-cc-pwCVnZ less its highest diffuse shell for the heavier p block, with core potentials from Cu on. The d block's outer cores and the heavier p block's d shells are correlated, and other cores are frozen. On 14 small reactions of ours, the local approximation was 0.014 eV (0.6% of their mean size) from canonical CCSD(T) on average, and at most 0.04 eV (3%), and bound every complex a little too weakly.", "charges_and_bond_orders": "Charges, Wiberg's bond orders (both in intrinsic atomic orbitals) and frontier levels are ωB97M-V's in SMD. Atoms are numbered by their lines in that point's own structure, and angles are in degrees.", "free_energies": "A free energy adds to each method's energy the zero-point and thermal terms of a rigid rotor and harmonic oscillator, with Grimme's free-rotor entropy for soft modes, at 1 mol/L. Each state is the lowest arrangement that was found for it, with no symmetry number or entropy of conformers, so values are for one bond. Changes of conformer and of hydrogen bonds, the moves of protons away from an intermediate's centre or within the reactants' and products' complexes, and a metal's uptake of water are all taken to be fast.", "barriers_and_rates": "The barrier is the largest rise in free energy along the path, from the separate reactants, their complex, or any intermediate that is reached before that rise's top. B3LYP-D4, with estimated thermal terms, judges which minima off the path are so reached. But where such a minimum seemed deep enough to raise the barrier, and its way in lay within about 30 kJ/mol of that top, ωB97M-V at 25 °C settles it for all methods. Every method's barrier is along the path that is lowest by ωB97M-V, which needn't be its own lowest. Rates are Eyring's, with no tunnelling or recrossing. The continuum is that of pure water at 25 °C at every temperature, which is a rough stand-in for a hot or concentrated bath, and its own entropy is counted in the energy. Bringing molecules together costs a gas's entropy here, so a barrier from the separate reactants probably grows too fast with temperature, by roughly 15 kJ/mol in 100 K, and these rates give no reliable activation energy."}, "known_errors": "These calculations missed their check against measurements, in every method. On 31 measured rates of molecules in water, ωB97M-V's barriers are 13 kJ/mol (17%) off on average, which is over a hundredfold in rate. It orders 49 of 53 clearly different pairs of molecules' rates rightly, but its differences are about as far off as the measured ones are large. Against 19 etch rates of Si, Ge and their compounds, each taken as one site's barrier, it's 27 kJ/mol (30%) off, and orders only 16 of 21 clear pairs rightly, so it doesn't predict selectivities. Its 22 activation energies are 30 kJ/mol (51%) too low on average. No molecule tested an oxidation, fluoride's attack on Si, or any bond of Si or Ge but Si–O, and nothing tested HfO₂, ZrO₂, a low-k film or any III–V compound but AlN. For Si–O bonds, ωB97M-V's barriers are 13 kJ/mol (19%) too high on average for four methylsiloxanes with H₃O⁺ and OH⁻, but 30 (30%) too low against six etch rates of silica. H₃O⁺ has to stay beside the bond, and one of its own few waters attacks, so its barrier is probably higher than in a bath. Water's own path also runs in such a bath, so a barrier above water's doesn't mean that this etchant slows the step. In our own tests, three new searches in place of the one, with an earlier and less thorough way of following them up, moved 102 barriers by 4 kJ/mol (6%) on average, 13 of them by over 10, and by at most 26. Converging and vibrating the structures again in a triple-zeta basis on every atom moved 21 smaller cases' barriers by 1.2 kJ/mol (1.4%) on average, and by at most 4. The forces leave out the grid's response. Adding it, on a finer grid, moved 34 structures' free energies by 0.3 kJ/mol on average (0.4% of a typical barrier), and by at most 3.", "separate_reactants": {"about": "The zero of every level is the cluster alone at 1 mol/L, and the etchant together with its waters at 1 mol/L, each in the continuum.", "cluster": {"centre": "Si2", "centre's_charge": 1.98, "centre's_neighbours": [{"atoms": "Si2–O5", "group": "O(Si), which leaves", "length_ang": 1.635, "bond_order": 0.66, "charge": -1.03, "hydrogen_bonds_accepted": 0}, {"atoms": "Si2–O1", "group": "OH", "length_ang": 1.626, "bond_order": 0.77, "charge": -0.91, "hydrogen_bonds_accepted": 0, "angle_from_the_leaving_atom": 111}, {"atoms": "Si2–O3", "group": "OH", "length_ang": 1.626, "bond_order": 0.77, "charge": -0.91, "hydrogen_bonds_accepted": 0, "angle_from_the_leaving_atom": 111}, {"atoms": "Si2–O4", "group": "OH", "length_ang": 1.631, "bond_order": 0.76, "charge": -0.91, "hydrogen_bonds_accepted": 0, "angle_from_the_leaving_atom": 104}], "highest_filled_eV": -11.676, "lowest_empty_eV": 0.455}, "etchant_with_its_waters": {"molecules": "H₃O⁺ + 3 H₂O", "highest_filled_eV": -12.24, "imaginary_modes_counted_as_real_per_cm": ["30i"]}}, "mechanism": "associative: the centre takes a new group, and the bond breaks afterwards", "lowest_path_found": [{"point": "the reactants' complex", "molecules": "Si₂H₄O₅F₂ + H₃O⁺ + 3 H₂O", "energy_without_thermal_terms_by_ωB97M-V_kJ_per_mol": -51.1, "centre": "Si6", "centre's_charge": 1.97, "centre's_neighbours": [{"atoms": "Si6–O5", "group": "O(Si), which leaves", "length_ang": 1.645, "bond_order": 0.66, "charge": -1.02, "hydrogen_bonds_accepted": 0}, {"atoms": "Si6–O7", "group": "OH", "length_ang": 1.618, "bond_order": 0.79, "charge": -0.92, "hydrogen_bonds_accepted": 0, "angle_from_the_leaving_atom": 110}, {"atoms": "Si6–O8", "group": "OH", "length_ang": 1.622, "bond_order": 0.78, "charge": -0.91, "hydrogen_bonds_accepted": 0, "angle_from_the_leaving_atom": 110}, {"atoms": "Si6–O9", "group": "OH", "length_ang": 1.64, "bond_order": 0.72, "charge": -0.89, "hydrogen_bonds_accepted": 1, "angle_from_the_leaving_atom": 108}]}, {"point": "saddle 1", "what": "Between the two ends of its descents, Si6–O11 forms.", "unstable_mode_per_cm": "118i", "that_mode_mostly_changes": ["Si6–O11"], "free_energy_at_25_C_kJ_per_mol": {"ωB97M-V": 65.3, "PBE0-D3(BJ)": 66.6, "r²SCAN-D4": 62.8, "LC-ωPBE-D3(BJ)": 71.5, "ωB97M-V in C-PCM": 68.5}, "energy_without_thermal_terms_by_ωB97M-V_kJ_per_mol": -14.9, "note": "By ωB97M-V, with the thermal terms, it lies under a neighbouring minimum, and so is no barrier from that side.", "centre": "Si6", "centre's_charge": 1.93, "centre's_neighbours": [{"atoms": "Si6–O5", "group": "O(Si), which leaves", "length_ang": 1.681, "bond_order": 0.62, "charge": -1.03, "hydrogen_bonds_accepted": 0}, {"atoms": "Si6–O7", "group": "OH", "length_ang": 1.659, "bond_order": 0.7, "charge": -0.86, "hydrogen_bonds_accepted": 1, "angle_from_the_leaving_atom": 101}, {"atoms": "Si6–O8", "group": "OH", "length_ang": 1.65, "bond_order": 0.72, "charge": -0.88, "hydrogen_bonds_accepted": 1, "angle_from_the_leaving_atom": 101}, {"atoms": "Si6–O9", "group": "OH", "length_ang": 1.642, "bond_order": 0.75, "charge": -0.89, "hydrogen_bonds_accepted": 1, "angle_from_the_leaving_atom": 97}, {"atoms": "Si6–O11", "group": "OH₂", "length_ang": 2.283, "bond_order": 0.21, "charge": -0.72, "hydrogen_bonds_accepted": 0, "angle_from_the_leaving_atom": 178}]}, {"point": "intermediate 1", "what": "an adduct", "molecules": "Si₂H₆O₆F₂ + H₃O⁺ + 2 H₂O", "free_energy_at_25_C_kJ_per_mol": {"ωB97M-V": 66.1, "PBE0-D3(BJ)": 66.0, "r²SCAN-D4": 62.3, "LC-ωPBE-D3(BJ)": 70.2, "ωB97M-V in C-PCM": 72.2}, "energy_without_thermal_terms_by_ωB97M-V_kJ_per_mol": -17.6, "centre": "Si6", "centre's_charge": 1.91, "centre's_neighbours": [{"atoms": "Si6–O5", "group": "O(Si), which leaves", "length_ang": 1.712, "bond_order": 0.59, "charge": -1.03, "hydrogen_bonds_accepted": 0}, {"atoms": "Si6–O7", "group": "OH", "length_ang": 1.672, "bond_order": 0.68, "charge": -0.86, "hydrogen_bonds_accepted": 1, "angle_from_the_leaving_atom": 96}, {"atoms": "Si6–O8", "group": "OH", "length_ang": 1.664, "bond_order": 0.7, "charge": -0.88, "hydrogen_bonds_accepted": 1, "angle_from_the_leaving_atom": 97}, {"atoms": "Si6–O9", "group": "OH", "length_ang": 1.656, "bond_order": 0.73, "charge": -0.89, "hydrogen_bonds_accepted": 1, "angle_from_the_leaving_atom": 94}, {"atoms": "Si6–O11", "group": "OH₂", "length_ang": 2.014, "bond_order": 0.33, "charge": -0.69, "hydrogen_bonds_accepted": 0, "angle_from_the_leaving_atom": 180}]}, {"point": "saddle 2", "what": "Between the two ends of its descents, H21 moves from O11 to O5.", "unstable_mode_per_cm": "398i", "that_mode_mostly_changes": ["O5–H21", "O11–H21"], "free_energy_at_25_C_kJ_per_mol": {"ωB97M-V": 82.1, "PBE0-D3(BJ)": 84.6, "r²SCAN-D4": 77.9, "LC-ωPBE-D3(BJ)": 83.5, "ωB97M-V in C-PCM": 84.8}, "energy_without_thermal_terms_by_ωB97M-V_kJ_per_mol": 20.0, "note": "By ωB97M-V, with the thermal terms, it lies under a neighbouring minimum, and so is no barrier from that side.", "centre": "Si6", "centre's_charge": 1.89, "centre's_neighbours": [{"atoms": "Si6–O5", "group": "O(Si), which leaves", "length_ang": 1.87, "bond_order": 0.41, "charge": -0.92, "hydrogen_bonds_accepted": 1}, {"atoms": "Si6–O7", "group": "OH", "length_ang": 1.652, "bond_order": 0.73, "charge": -0.91, "hydrogen_bonds_accepted": 0, "angle_from_the_leaving_atom": 92}, {"atoms": "Si6–O8", "group": "OH", "length_ang": 1.652, "bond_order": 0.73, "charge": -0.91, "hydrogen_bonds_accepted": 0, "angle_from_the_leaving_atom": 88}, {"atoms": "Si6–O9", "group": "OH", "length_ang": 1.655, "bond_order": 0.71, "charge": -0.9, "hydrogen_bonds_accepted": 0, "angle_from_the_leaving_atom": 85}, {"atoms": "Si6–O13", "group": "OH₂", "length_ang": 1.849, "bond_order": 0.45, "charge": -0.71, "hydrogen_bonds_accepted": 0, "angle_from_the_leaving_atom": 177}], "other_changing_bonds": [{"atoms": "O5–H21", "length_ang": 1.211, "bond_order": 0.4}, {"atoms": "O11–H21", "length_ang": 1.2, "bond_order": 0.42}]}, {"point": "intermediate 2", "what": "an adduct", "molecules": "Si₂H₇O₆F₂⁺ + 3 H₂O", "free_energy_at_25_C_kJ_per_mol": {"ωB97M-V": 85.8, "PBE0-D3(BJ)": 87.6, "r²SCAN-D4": 82.1, "LC-ωPBE-D3(BJ)": 87.7, "ωB97M-V in C-PCM": 86.8}, "energy_without_thermal_terms_by_ωB97M-V_kJ_per_mol": 18.3, "centre": "Si6", "centre's_charge": 1.91, "centre's_neighbours": [{"atoms": "Si6–O5", "group": "OH(Si), which leaves", "length_ang": 1.981, "bond_order": 0.33, "charge": -0.87, "hydrogen_bonds_accepted": 0}, {"atoms": "Si6–O7", "group": "OH", "length_ang": 1.641, "bond_order": 0.75, "charge": -0.91, "hydrogen_bonds_accepted": 0, "angle_from_the_leaving_atom": 90}, {"atoms": "Si6–O8", "group": "OH₂", "length_ang": 1.808, "bond_order": 0.47, "charge": -0.7, "hydrogen_bonds_accepted": 0, "angle_from_the_leaving_atom": 179}, {"atoms": "Si6–O9", "group": "OH", "length_ang": 1.642, "bond_order": 0.75, "charge": -0.91, "hydrogen_bonds_accepted": 0, "angle_from_the_leaving_atom": 91}, {"atoms": "Si6–O12", "group": "OH", "length_ang": 1.643, "bond_order": 0.72, "charge": -0.9, "hydrogen_bonds_accepted": 0, "angle_from_the_leaving_atom": 81}]}, {"point": "saddle 3", "what": "Between the two ends of its descents, Si6–O5 breaks and H26 moves from O8 to O10.", "unstable_mode_per_cm": "169i", "that_mode_mostly_changes": ["O10–H26", "O8–H26", "O5–Si6"], "free_energy_at_25_C_kJ_per_mol": {"ωB97M-V": 83.7, "PBE0-D3(BJ)": 85.1, "r²SCAN-D4": 79.1, "LC-ωPBE-D3(BJ)": 86.3, "ωB97M-V in C-PCM": 85.5}, "energy_without_thermal_terms_by_ωB97M-V_kJ_per_mol": 22.2, "note": "By ωB97M-V, with the thermal terms, it lies under a neighbouring minimum, and so is no barrier from that side.", "centre": "Si6", "centre's_charge": 1.92, "centre's_neighbours": [{"atoms": "Si6–O5", "group": "OH(Si), which leaves", "length_ang": 2.17, "bond_order": 0.24, "charge": -0.88, "hydrogen_bonds_accepted": 0}, {"atoms": "Si6–O7", "group": "OH", "length_ang": 1.635, "bond_order": 0.76, "charge": -0.9, "hydrogen_bonds_accepted": 0, "angle_from_the_leaving_atom": 87}, {"atoms": "Si6–O8", "group": "OH₂", "length_ang": 1.76, "bond_order": 0.52, "charge": -0.73, "hydrogen_bonds_accepted": 0, "angle_from_the_leaving_atom": 180}, {"atoms": "Si6–O9", "group": "OH", "length_ang": 1.636, "bond_order": 0.76, "charge": -0.9, "hydrogen_bonds_accepted": 0, "angle_from_the_leaving_atom": 87}, {"atoms": "Si6–O12", "group": "OH", "length_ang": 1.635, "bond_order": 0.73, "charge": -0.9, "hydrogen_bonds_accepted": 0, "angle_from_the_leaving_atom": 79}], "other_changing_bonds": [{"atoms": "O8–H26", "length_ang": 1.121, "bond_order": 0.5}, {"atoms": "O10–H26", "length_ang": 1.314, "bond_order": 0.33}]}, {"point": "the products' complex", "molecules": "SiH₂O₂F₂ + SiH₄O₄ + H₃O⁺ + 2 H₂O", "energy_without_thermal_terms_by_ωB97M-V_kJ_per_mol": -33.6, "centre": "Si6", "centre's_charge": 1.97, "centre's_neighbours": [{"atoms": "Si6–O5", "group": "OH(Si), which leaves", "length_ang": 3.615, "bond_order": 0, "charge": -0.9, "hydrogen_bonds_accepted": 1}, {"atoms": "Si6–O7", "group": "OH", "length_ang": 1.643, "bond_order": 0.72, "charge": -0.88, "hydrogen_bonds_accepted": 1}, {"atoms": "Si6–O8", "group": "OH", "length_ang": 1.65, "bond_order": 0.69, "charge": -0.87, "hydrogen_bonds_accepted": 1}, {"atoms": "Si6–O9", "group": "OH", "length_ang": 1.623, "bond_order": 0.79, "charge": -0.92, "hydrogen_bonds_accepted": 0}, {"atoms": "Si6–O13", "group": "OH", "length_ang": 1.627, "bond_order": 0.77, "charge": -0.91, "hydrogen_bonds_accepted": 0}]}], "barrier": {"range_over_the_methods_kJ_per_mol": 5.6, "that_range_as_percent_of_ωB97M-V's_barrier": 7, "by_ωB97M-V_it_runs": "from the separate reactants to intermediate 2", "its_parts_by_ωB97M-V_kJ_per_mol": {"energy_in_a_vacuum": 6.6, "the_continuum": 11.7, "zero_point_energy": 9.6, "thermal_enthalpy": -2.8, "minus_T_times_entropy": 60.7}, "the_same_rise_by_the_structures'_B3LYP-D4_kJ_per_mol": 94.1}, "rates": [{"celsius": 25, "barrier_by_ωB97M-V_kJ_per_mol": 85.8, "log10_of_the_rate_per_second_with_1_mol_per_L_of_etchant": {"ωB97M-V": -2.2, "PBE0-D3(BJ)": -2.6, "r²SCAN-D4": -1.6, "LC-ωPBE-D3(BJ)": -2.6, "ωB97M-V in C-PCM": -2.4}, "log10_of_the_dilute_rate_constant_from_the_separate_reactants_by_ωB97M-V_L_per_mol_s": -2.2}, {"celsius": 80, "barrier_by_ωB97M-V_kJ_per_mol": 96.8, "log10_of_the_rate_per_second_with_1_mol_per_L_of_etchant": {"ωB97M-V": -1.4, "PBE0-D3(BJ)": -1.7, "r²SCAN-D4": -0.9, "LC-ωPBE-D3(BJ)": -1.7, "ωB97M-V in C-PCM": -1.6}}, {"celsius": 160, "barrier_by_ωB97M-V_kJ_per_mol": 112.5, "log10_of_the_rate_per_second_with_1_mol_per_L_of_etchant": {"ωB97M-V": -0.6, "PBE0-D3(BJ)": -0.8, "r²SCAN-D4": -0.2, "LC-ωPBE-D3(BJ)": -0.8, "ωB97M-V in C-PCM": -0.7}}], "net_reaction": {"about": "That bond's reaction with the neutral reagent, between separate molecules in the continuum with no explicit water, each at 1 mol/L but for water, which is pure. Against eight measured equilibria, ωB97M-V's net reactions are 28 kJ/mol (109%) too favourable for the four in which HF replaces a borate's OH, and 6 (47%) off on average for the rest.", "smiles": "O + O[Si](O)(O)O[Si](O)(F)F >> O[Si](O)(F)F + O[Si](O)(O)O", "free_energy_at_25_C_kJ_per_mol": {"ωB97M-V": -2.6, "PBE0-D3(BJ)": -2.1, "r²SCAN-D4": -2.9, "LC-ωPBE-D3(BJ)": -0.9, "CCSD(T)": -0.2, "ωB97M-V in C-PCM": -1.6}, "energy_without_thermal_terms_by_ωB97M-V_kJ_per_mol": 17.3}, "other_saddles_or_held_points": {"about": "These are the structures' own B3LYP-D4 energies, with no thermal terms, above the reactants' complex. None is on the paths above.", "list": [{"between": ["the reactants' complex", "an adduct"], "is_a_saddle": true, "energy_kJ_per_mol": 56.2, "changing_bonds_ang": ["Si–O 2.03", "O–H 1.29", "O–H 1.14"]}, {"between": ["intermediate 1", "an adduct"], "is_a_saddle": true, "energy_kJ_per_mol": 85.9, "changing_bonds_ang": ["O–H 1.22", "O–H 1.19"]}, {"between": ["the products' complex", "an adduct"], "is_a_saddle": true, "energy_kJ_per_mol": 95.5, "changing_bonds_ang": ["O–Si 1.97", "O–H 1.22", "O–H 1.19"]}, {"between": ["the products' complex", "an adduct"], "is_a_saddle": true, "energy_kJ_per_mol": 116.1, "changing_bonds_ang": ["O–Si 1.92", "O–H 1.21", "O–H 2.17", "O–H 1.21", "O–H 1.50", "O–H 1.03"]}]}, "starts_in_the_search": 8775, "series": ["Si(OH)₃ bound to another Si through O, in which what changes is the group that leaves", "Si(OH)₃–OSi(OH)F₂ with each etchant"], "structures_ang": {"the separate cluster": ["O -1.873 1.685 -0.777", "Si -0.954 0.345 -0.823", "O -0.607 0.201 -2.406", "O -1.655 -0.974 -0.166", "O 0.406 0.544 0.062", "Si 1.476 0.082 1.145", "O 1.828 -1.475 0.961", "F 0.938 0.383 2.619", "F 2.775 0.997 1.005", "H -2.226 1.993 0.071", "H -0.064 -0.541 -2.711", "H -2.493 -1.302 -0.526", "H 2.450 -1.937 1.546"], "the reactants' complex": ["O -0.654 -0.329 -2.149", "Si 0.615 -1.242 -1.771", "F 1.409 -1.699 -3.076", "F 0.049 -2.597 -1.148", "O 1.657 -0.556 -0.771", "Si 1.928 0.471 0.485", "O 2.111 -0.363 1.860", "O 3.241 1.375 0.185", "O 0.626 1.459 0.624", "O -1.525 0.240 1.635", "O -0.158 -1.787 2.557", "O -0.377 2.283 -1.757", "O -2.842 -0.512 -0.382", "H -0.579 0.669 -2.106", "H 1.372 -0.942 2.164", "H 4.094 0.954 -0.003", "H 0.283 1.897 -0.198", "H -1.106 -0.589 2.038", "H -0.757 0.786 1.286", "H -2.095 -0.055 0.809", "H -0.281 -2.619 2.070", "H -0.268 -2.015 3.496", "H 0.211 2.764 -2.362", "H -1.204 2.793 -1.735", "H -3.554 0.099 -0.628", "H -2.197 -0.482 -1.123"], "saddle 1": ["O 3.376 -0.360 -2.964", "Si 3.463 0.784 -1.828", "F 4.758 0.540 -0.926", "F 3.753 2.196 -2.515", "O 2.160 0.872 -0.910", "Si 0.661 0.133 -0.730", "O 0.806 -0.476 0.806", "O -0.348 1.433 -0.849", "O 0.785 -0.909 -1.993", "O -1.030 0.032 2.605", "O -1.369 -0.897 -0.558", "O -1.959 2.025 1.349", "O -2.401 -2.032 1.820", "H 2.527 -0.850 -2.967", "H 1.703 -0.433 1.179", "H 0.084 2.262 -1.112", "H 0.039 -1.512 -2.136", "H -0.249 -0.160 1.994", "H -1.643 -0.758 2.453", "H -1.490 0.859 2.165", "H -2.096 -0.305 -0.806", "H -1.668 -1.347 0.263", "H -2.904 1.963 1.137", "H -1.484 1.885 0.497", "H -3.370 -2.045 1.882", "H -2.105 -2.899 2.145"], "intermediate 1": ["O 3.330 -0.355 -2.919", "Si 3.354 0.788 -1.776", "F 4.656 0.591 -0.866", "F 3.607 2.213 -2.459", "O 2.043 0.822 -0.877", "Si 0.532 0.031 -0.724", "O 0.784 -0.538 0.828", "O -0.415 1.390 -0.882", "O 0.784 -0.968 -2.021", "O -0.985 0.065 2.657", "O -1.244 -0.899 -0.536", "O -1.886 2.062 1.390", "O -2.356 -1.952 1.723", "H 2.484 -0.855 -2.920", "H 1.691 -0.406 1.149", "H 0.080 2.188 -1.125", "H 0.098 -1.621 -2.219", "H -0.211 -0.156 2.042", "H -1.617 -0.701 2.491", "H -1.423 0.905 2.213", "H -1.997 -0.422 -0.924", "H -1.576 -1.318 0.301", "H -2.843 2.039 1.232", "H -1.465 1.894 0.513", "H -3.327 -1.954 1.698", "H -2.097 -2.843 2.010"], "saddle 2": ["O 2.657 -2.373 -0.554", "Si 2.704 -0.765 -0.629", "F 3.798 -0.455 -1.753", "F 3.312 -0.102 0.688", "O 1.361 0.024 -1.110", "Si -0.216 0.011 -0.105", "O -0.142 1.641 0.155", "O -1.012 -0.529 -1.447", "O 0.584 -1.050 0.881", "O -1.008 -1.320 3.144", "O 1.186 1.132 -3.243", "O -3.401 1.897 1.032", "O -1.742 -0.079 0.935", "H 1.969 -2.764 0.009", "H 0.594 2.109 -0.264", "H -1.957 -0.706 -1.334", "H 0.208 -1.298 1.750", "H -0.817 -0.826 3.958", "H 1.978 1.670 -3.426", "H -1.460 -2.132 3.424", "H 1.302 0.565 -2.192", "H 1.120 0.486 -3.969", "H -4.037 1.873 0.298", "H -2.948 2.752 0.940", "H -2.384 0.712 0.964", "H -1.649 -0.473 1.847"], "intermediate 2": ["O -0.091 1.400 2.569", "Si -0.759 -0.051 2.370", "F 0.154 -1.265 2.850", "F -1.956 -0.057 3.432", "O -1.494 -0.388 0.940", "Si -0.397 -0.421 -0.709", "O -0.870 -1.965 -1.007", "O 0.639 -0.454 -2.190", "O -1.246 0.842 -1.324", "O 2.253 1.420 -2.521", "O -3.934 -0.800 0.703", "O 0.794 -0.125 0.383", "O 3.342 0.621 -0.154", "H 0.622 1.655 1.962", "H -1.399 -2.413 -0.332", "H 1.088 -1.291 -2.394", "H -1.880 1.279 -0.737", "H -4.470 -0.054 1.021", "H 4.010 -0.082 -0.183", "H 2.822 1.321 -3.301", "H -4.230 -1.568 1.220", "H -2.540 -0.558 0.879", "H 1.731 0.097 0.151", "H 2.830 1.255 -1.735", "H 3.672 1.262 0.497", "H 1.308 0.340 -2.391"], "saddle 3": ["O -0.128 1.390 2.593", "Si -0.809 -0.061 2.424", "F 0.151 -1.256 2.867", "F -1.962 -0.076 3.533", "O -1.536 -0.400 1.009", "Si -0.334 -0.389 -0.798", "O -0.819 -1.936 -1.013", "O 0.654 -0.384 -2.254", "O -1.276 0.847 -1.310", "O 2.344 1.340 -2.546", "O -4.019 -0.819 0.737", "O 0.793 -0.063 0.342", "O 3.368 0.641 -0.163", "H 0.551 1.635 1.944", "H -1.337 -2.351 -0.309", "H 0.994 -1.239 -2.568", "H -1.903 1.223 -0.676", "H -4.561 -0.090 1.080", "H 4.024 -0.076 -0.147", "H 2.917 1.185 -3.315", "H -4.321 -1.607 1.218", "H -2.555 -0.568 0.940", "H 1.737 0.146 0.131", "H 2.901 1.190 -1.737", "H 3.700 1.307 0.461", "H 1.425 0.408 -2.442"], "the products' complex": ["O 1.291 -2.380 -0.958", "Si 2.283 -1.378 -0.200", "F 2.392 -1.689 1.364", "F 3.745 -1.676 -0.771", "O 1.933 0.195 -0.296", "Si -0.766 1.007 1.967", "O -0.942 -0.620 1.816", "O -1.733 1.534 0.738", "O 0.784 1.470 1.836", "O -1.306 -1.883 -0.585", "O -1.620 0.434 -1.638", "O 0.740 1.139 -2.497", "O -1.365 1.615 3.351", "H 0.304 -2.276 -0.858", "H -0.423 -1.202 2.393", "H -1.972 2.475 0.706", "H 1.301 1.085 1.090", "H -1.311 -1.558 0.348", "H -1.983 -2.575 -0.653", "H 1.028 0.714 -3.323", "H -0.728 0.710 -2.034", "H -1.540 -0.546 -1.351", "H 1.543 0.575 -1.132", "H 0.834 2.095 -2.647", "H -1.712 0.935 -0.765", "H -0.775 1.802 4.098"]}, "run_times": ["search by a learned potential (OrbMol-v2) plus a model of solvation (26 atoms): 681 s on 32 vCPUs (Intel Xeon).", "convergence of saddles, with the descents to their ends, by B3LYP-D4 in C-PCM water, in PySCF, 8 runs (26 atoms): 446 to 1,739 s each on 8 vCPUs (AMD EPYC, Intel Xeon).", "relaxation of the lowest candidates by B3LYP-D4 in C-PCM water, in PySCF, 6 runs (26 atoms): 33 to 762 s each on 8 vCPUs (AMD EPYC, Intel Xeon).", "vibrations by B3LYP-D4 in C-PCM water, in PySCF, 8 runs (13 to 26 atoms): 144 to 1,264 s each on 16 vCPUs (AMD EPYC, Intel Xeon).", "def2-TZVPD single points in PySCF, in four functionals in SMD water, and in ωB97M-V also in C-PCM and a vacuum, 10 runs (26 atoms): 422 to 877 s each on 8 vCPUs (AMD EPYC, Intel Xeon).", "search by a learned potential (OrbMol-v2) plus a model of solvation, 2 runs (13 atoms): 153 to 310 s each on 16 vCPUs (AMD EPYC).", "relaxation of the lowest candidates by B3LYP-D4 in C-PCM water, in PySCF, 5 runs (3 to 13 atoms): 17 to 459 s each on 4 vCPUs (AMD EPYC).", "vibrations by B3LYP-D4 in C-PCM water, in PySCF, 4 runs (3 to 13 atoms): 7 to 149 s each on 4 vCPUs (AMD EPYC, Intel Xeon).", "search by a learned potential (OrbMol-v2) plus a model of solvation, 3 runs (3 to 9 atoms): 10 to 208 s each on 4 vCPUs (AMD EPYC).", "def2-TZVPD single points in PySCF, in four functionals in SMD water, and in ωB97M-V also in C-PCM and a vacuum, 5 runs (3 to 13 atoms): 18 to 222 s each on 4 vCPUs (AMD EPYC, Intel Xeon)."]}